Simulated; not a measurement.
{"title": "Infrared bands before and after a step. Later ligand exchange, on β-Si₃N₄(0001) with 6.0 NH₂ and 6.0 NH per nm²: first HfCl₄ binds at N–H and loses Cl as HCl; and in this step the grafted group loses Cl as HCl to another N–H", "sort": "later ligand exchange", "process": "Steps of this sort occur in a precursor's half-cycle of atomic layer deposition. These molecules and this surface are one of many combinations that were calculated for comparison, and need not be a working process.", "equation": "N–H* + N–HfCl₃* → (N)₂HfCl₂* + HCl", "notation": "A star marks what is bound to the surface. The atoms before a grafted atom count the surface's hydrogens that its ligands have taken, and it may be bonded to more.", "surface": "β-Si₃N₄(0001) with 6.0 NH₂ and 6.0 NH per nm², carrying the product of N–H* + HfCl₄ → N–HfCl₃* + HCl. Its Hf atom is bonded to one N and three NH₂ of the face's own", "molecules": ["HfCl₄, hafnium tetrachloride", "HCl, hydrogen chloride"], "series": [{"series": "on several surfaces: first HfCl₄ binds at X–H and loses Cl as HCl; and in this step the grafted group loses Cl as HCl to another X–H", "what_changes": "the surface", "here": "β-Si₃N₄(0001) with 6.0 NH₂ and 6.0 NH per nm²"}, {"series": "on β-Si₃N₄(0001) with 6.0 NH₂ and 6.0 NH per nm²: first MCl₄ binds at N–H and loses Cl as HCl; and in this step the grafted group loses Cl as HCl to another N–H", "what_changes": "the central atom M", "here": "Hf"}, {"series": "on β-Si₃N₄(0001) with 6.0 NH₂ and 6.0 NH per nm²: first HfL₄ binds at N–H and loses L as HL; and in this step the grafted group loses L as HL to another N–H", "what_changes": "the ligand L", "here": "Cl"}, {"series": "on β-Si₃N₄(0001) with 6.0 NH₂ and 6.0 NH per nm²: HfCl₄ loses one Cl after another, the first as it arrives from the gas", "what_changes": "the number of ligands already lost", "here": 1}], "method": {"structures": "The slab was cut from the bulk crystal, with five atomic planes. Its lowest layers are held at the bulk's places, and their cut bonds are capped with H. Its top was annealed with the learned potential PET-MAD-S 1.6, and r²SCAN+rVV10 then chose among several forms. The cell has r²SCAN+rVV10's own lattice constants. The crystal's own narrow channels run straight through the slab, to its held back. A learned potential (or in a few steps a rule) proposed the step's product, and r²SCAN+rVV10 in our DFT code relaxed it and the surface before the step. Lower forms may exist. The periodic cell is 13.16 by 13.16 Å at 120°, with about 10 Å of vacuum along z. For this record each method relaxed all but the 60 held atoms again, in that same cell, by our quasi-Newton optimiser on VASP's forces, to 0.015 eV/Å unless a doubt says otherwise.", "dft": "Plane-wave PAW DFT in VASP 6.6.1, with a cutoff of 520 eV, the Γ point alone, Gaussian smearing of 0.01 eV, a dipole correction, and no spin unless a note says so. A value is r²SCAN+rVV10's unless it names another method.", "vibrations": "Each method's force constants are from central differences of its forces, at ±0.03 Å, or ±0.015 Å for an H on C, N, O, F or another H. Only the atoms whose positions are listed move: the added and the reacting groups, some other groups whose bond to H the step stretches, shortens or turns, and some of the atoms that hold them. The others are held in place, and atoms that a translation of the slab relates share their constants.", "bands": "A band gathers nearby modes with one assignment, and gives their summed intensity and their mean wavenumber, weighted by the intensities of r²SCAN+rVV10's modes. Another method's modes, and those with every moving H replaced by D, are matched by overlap, and left out where that is poor. Modes under 300 cm⁻¹ aren't given, nor the slab's own, nor most that are dark because like groups move out of phase. A band's coupling is the kinetic energy that the held neighbours would have as free masses, as a share of its own. It's stated from 4%, where the band is less sure, and the band is left out from 8%, or from 30% for a ligand's own motion. Some that are given still lie among the slab's own phonons, and would mix with them.", "assignments": "Our code makes the assignments, by each bond's share of the potential energy and the bends' kinetic energies. Shares are rough for bends, and for bonds in a ring or a bridge, so a name with a share under half is unsure too. “On” lists a group's bonded neighbours, and a dash says nothing of a bond's order. Symmetric and antisymmetric compare a bridge's bonds to like atoms, and otherwise the like bonds of the atom that is named first. A skeletal bend changes the directions of the named atom's bonds to heavy atoms. Its share is scaled down above 1100 cm⁻¹, where such motion is mostly recoil. A group is called hydrogen-bonded if its H points towards a C, N, O or F within 2.2 Å, and weakly so within 2.6 Å. Those limits are 2.3 and 2.9 Å for a heavier chalcogen or halogen, and 1.8 and 2.05 Å for a hydride. A force constant is the Cartesian one between the bond's two atoms, along the bond, and not a valence one.", "intensities": "An intensity is the usual double-harmonic one, per mole of cells, for only the named directions of the field. The normal one is from the slope of the whole cell's dipole, so it includes the slab's screening, and is that for a field in the vacuum. That slope is found from the forces in fields of ±0.1 V/Å in PBEsol, and otherwise from the displacements. The in-plane one sums both directions, from PBEsol's Born charges by perturbation theory, with no dipole correction. These are rough on so few k-points, and what their sum misses zero by is taken off the slab's own heavy atoms. ", "anharmonicity": "“With anharmonicity” is an estimate for stretches of H, which takes each bond as a Morse oscillator whose exponent is from DFT's forces at ±0.06 Å, with one exponent for all of a carbon's H. It's rough for hydrogen-bonded groups."}, "known_errors": ["Against 27 measured bands of groups on oxides and nitrides, mostly as powders or films, r²SCAN+rVV10's wavenumbers (with anharmonicity for stretches of H, and otherwise harmonic) are a median 1.5% off, or 27 cm⁻¹, with 11 too high. 25 are within 6%, and the worst is 9% off. Of 24 differences of 20 cm⁻¹ or more between like bands, 19 have the right sign, and their median error is 60%. 2 more measured bands couldn't be matched with a calculated one. 1 hadn't finished, and couldn't turn the verdict. That missed our marks, which were a median of 2.5%, nine in ten within 6%, four signs in five, and differences to 50%.", "Intensities weren't checked on surfaces. In 21 measured bands of 8 small gases, r²SCAN+rVV10's are a median 18% off, and lie between 0.7 and 1.6 times the measured ones, which are themselves unsure by 10 to 20%.", "On 10 structures, letting one more shell of atoms move moved the bands above 1200 cm⁻¹ by a median of under 0.1% (at most 0.9%), and moved or split the lower ones by a median 0.7% (at most 7.4%). The former's intensities of over 10 km/mol changed by a median of under 1% (at most 87%).", "On 10 structures, a cutoff of 800 eV with finer grids (or on a metal a finer k-mesh and semicore shells) moved the bands above 1200 cm⁻¹ by a median 0.4% (at most 0.9%), and moved or split the lower ones by a median 0.2% (at most 2.1%). The former's intensities of over 10 km/mol changed by a median 3% (at most 25%).", "Wavenumbers are unscaled, and are for this one structure at rest, with its periodic images moving in phase. Overtones, Fermi resonances, line widths, temperature, other conformers and sites, and coupling to groups that are held are all left out."], "before_the_step": {"moving_atoms": "HfSi₅N₆H₉Cl₃", "modes_given": "27 of 72", "bands": [{"assignment": "antisymmetric N–H stretch of NH₂ on Si", "at": "N132", "modes": 1, "harmonic_per_cm": {"r²SCAN+rVV10": 3641, "rev-vdW-DF2": 3526, "PBEsol": 3547}, "with_anharmonicity_per_cm": 3484, "harmonic_with_D_per_cm": 2685, "normal_intensity_km_per_mol": {"r²SCAN+rVV10": 1.5, "rev-vdW-DF2": 1.3, "PBEsol": 2.5}, "bond_Å": {"r²SCAN+rVV10": 1.008, "rev-vdW-DF2": 1.018, "PBEsol": 1.019}, "force_constant_eV_per_Å2": 43.1}, {"assignment": "antisymmetric N–H stretch of weakly hydrogen-bonded NH₂ on Hf and Si", "at": "N133", "modes": 1, "harmonic_per_cm": {"r²SCAN+rVV10": 3559, "rev-vdW-DF2": 3447, "PBEsol": 3452}, "with_anharmonicity_per_cm": 3397, "harmonic_with_D_per_cm": 2623, "bond_Å": {"r²SCAN+rVV10": 1.013, "rev-vdW-DF2": 1.023, "PBEsol": 1.025}, "force_constant_eV_per_Å2": 41.1, "hydrogen_bond": "2.49 Å from H to Cl or N"}, {"assignment": "symmetric N–H stretch of NH₂ on Si", "at": "N132", "modes": 1, "harmonic_per_cm": {"r²SCAN+rVV10": 3550, "rev-vdW-DF2": 3437, "PBEsol": 3453}, "with_anharmonicity_per_cm": 3392, "harmonic_with_D_per_cm": 2568, "bond_Å": {"r²SCAN+rVV10": 1.008, "rev-vdW-DF2": 1.018, "PBEsol": 1.019}, "force_constant_eV_per_Å2": 43.0}, {"assignment": "N–H stretch of weakly hydrogen-bonded NH on two Si", "at": "N103", "modes": 1, "harmonic_per_cm": {"r²SCAN+rVV10": 3493, "rev-vdW-DF2": 3389, "PBEsol": 3383}, "with_anharmonicity_per_cm": 3328, "harmonic_with_D_per_cm": 2553, "bond_Å": {"r²SCAN+rVV10": 1.014, "rev-vdW-DF2": 1.024, "PBEsol": 1.026}, "force_constant_eV_per_Å2": 40.6, "hydrogen_bond": "2.38 Å from H to N"}, {"assignment": "less bonded N–H stretch of hydrogen-bonded NH₂ on Hf and Si", "at": "N143", "modes": 1, "harmonic_per_cm": {"r²SCAN+rVV10": 3473, "rev-vdW-DF2": 3364, "PBEsol": 3369}, "with_anharmonicity_per_cm": 3312, "harmonic_with_D_per_cm": 2543, "normal_intensity_km_per_mol": {"r²SCAN+rVV10": 0.7, "rev-vdW-DF2": 0.3, "PBEsol": 0.0}, "bond_Å": {"r²SCAN+rVV10": 1.017, "rev-vdW-DF2": 1.027, "PBEsol": 1.029}, "force_constant_eV_per_Å2": 39.4, "hydrogen_bond": "2.51 Å from H to Cl"}, {"assignment": "antisymmetric N–H stretch of hydrogen-bonded NH₂ on Hf and Si", "at": "N151", "modes": 1, "harmonic_per_cm": {"r²SCAN+rVV10": 3467, "rev-vdW-DF2": 3352, "PBEsol": 3321}, "with_anharmonicity_per_cm": 3301, "harmonic_with_D_per_cm": 2549, "bond_Å": {"r²SCAN+rVV10": 1.019, "rev-vdW-DF2": 1.029, "PBEsol": 1.034}, "force_constant_eV_per_Å2": 38.7, "hydrogen_bond": "2.11 Å from H to N"}, {"assignment": "symmetric N–H stretch of weakly hydrogen-bonded NH₂ on Hf and Si", "at": "N133", "modes": 1, "harmonic_per_cm": {"r²SCAN+rVV10": 3458, "rev-vdW-DF2": 3349, "PBEsol": 3331}, "with_anharmonicity_per_cm": 3295, "harmonic_with_D_per_cm": 2501, "normal_intensity_km_per_mol": {"r²SCAN+rVV10": 0.0, "rev-vdW-DF2": 0.2, "PBEsol": 1.1}, "bond_Å": {"r²SCAN+rVV10": 1.014, "rev-vdW-DF2": 1.024, "PBEsol": 1.027}, "force_constant_eV_per_Å2": 40.5, "hydrogen_bond": "2.35 Å from H to Cl or N"}, {"assignment": "symmetric N–H stretch of hydrogen-bonded NH₂ on Hf and Si", "at": "N151", "modes": 1, "harmonic_per_cm": {"r²SCAN+rVV10": 3378, "rev-vdW-DF2": 3267, "PBEsol": 3244}, "with_anharmonicity_per_cm": 3209, "harmonic_with_D_per_cm": 2446, "bond_Å": {"r²SCAN+rVV10": 1.021, "rev-vdW-DF2": 1.031, "PBEsol": 1.033}, "force_constant_eV_per_Å2": 38.2, "hydrogen_bond": "2.29 Å from H to Cl"}, {"assignment": "N–H stretch of hydrogen-bonded NH₂ on Hf and Si", "at": "N143", "modes": 1, "harmonic_per_cm": {"r²SCAN+rVV10": 3320, "rev-vdW-DF2": 3208, "PBEsol": 3163}, "with_anharmonicity_per_cm": 3144, "harmonic_with_D_per_cm": 2412, "bond_Å": {"r²SCAN+rVV10": 1.026, "rev-vdW-DF2": 1.036, "PBEsol": 1.041}, "force_constant_eV_per_Å2": 36.2, "hydrogen_bond": "2.21 Å from H to Cl"}, {"assignment": "scissor of NH₂ on Hf and Si", "at": "N133 N143 N151", "modes": 3, "harmonic_per_cm": {"r²SCAN+rVV10": 1562, "rev-vdW-DF2": 1518, "PBEsol": 1491}, "range_per_cm": [1547, 1571], "by_field_per_cm": {"normal": 1564, "in_plane": 1559}, "harmonic_with_D_per_cm": 1155}, {"assignment": "scissor of NH₂ on Si", "at": "N132", "modes": 1, "harmonic_per_cm": {"r²SCAN+rVV10": 1555, "rev-vdW-DF2": 1510, "PBEsol": 1475}}, {"assignment": "bend of NH on two Si", "at": "N103", "mixed_with": "antisymmetric Si–N stretch of NH on two Si (16%)", "modes": 1, "harmonic_per_cm": {"r²SCAN+rVV10": 1171, "rev-vdW-DF2": 1141, "PBEsol": 1121}, "normal_intensity_km_per_mol": {"r²SCAN+rVV10": 6.1, "rev-vdW-DF2": 5.7, "PBEsol": 7.6}, "in_plane_intensity_km_per_mol": {"PBEsol": 230}}, {"assignment": "antisymmetric Si–N stretch of N on Hf and two Si", "at": "N97", "share_percent": 66, "modes": 1, "harmonic_per_cm": {"r²SCAN+rVV10": 1045, "rev-vdW-DF2": 1014, "PBEsol": 1032}, "harmonic_with_D_per_cm": 1044, "bond_Å": {"r²SCAN+rVV10": 1.704, "rev-vdW-DF2": 1.714, "PBEsol": 1.708}, "force_constant_eV_per_Å2": 19.1}, {"assignment": "twist of NH₂ on Hf and Si", "at": "N143 N151", "share_percent": 67, "mixed_with": "wag of NH₂ on Hf and Si (17%)", "modes": 2, "harmonic_per_cm": {"r²SCAN+rVV10": 972, "rev-vdW-DF2": 953, "PBEsol": 943}, "range_per_cm": [963, 978], "harmonic_with_D_per_cm": 743}, {"assignment": "wag of NH₂ on Hf and Si", "at": "N143", "share_percent": 65, "mixed_with": "twist of NH₂ on Hf and Si (22%)", "modes": 1, "harmonic_per_cm": {"r²SCAN+rVV10": 949, "rev-vdW-DF2": 924, "PBEsol": 899}}, {"assignment": "wag of NH₂ on Hf and Si", "at": "N151", "modes": 1, "harmonic_per_cm": {"r²SCAN+rVV10": 905, "rev-vdW-DF2": 889, "PBEsol": 881}}, {"assignment": "rock of NH₂ on Hf and Si", "at": "N133", "share_percent": 41, "mixed_with": "twist of NH₂ on Hf and Si (39%)", "modes": 1, "harmonic_per_cm": {"r²SCAN+rVV10": 852, "rev-vdW-DF2": 831, "PBEsol": 826}, "normal_intensity_km_per_mol": {"r²SCAN+rVV10": 0.0, "rev-vdW-DF2": 0.0, "PBEsol": 9.3}, "in_plane_intensity_km_per_mol": {"PBEsol": 150}}, {"assignment": "rock of NH₂ on Si", "at": "N132", "coupling_percent": 4, "modes": 1, "harmonic_per_cm": {"r²SCAN+rVV10": 810, "rev-vdW-DF2": 800, "PBEsol": 796}, "harmonic_with_D_per_cm": 688, "normal_intensity_km_per_mol": {"r²SCAN+rVV10": 0.9, "rev-vdW-DF2": 0.5, "PBEsol": 4.9}}, {"assignment": "Si–N stretch of NH₂ on Hf and Si", "at": "N133 N143 N151", "share_percent": 67, "modes": 4, "harmonic_per_cm": {"r²SCAN+rVV10": 801, "rev-vdW-DF2": 778, "PBEsol": 785}, "range_per_cm": [770, 841], "by_field_per_cm": {"normal": 829, "in_plane": 795}, "harmonic_with_D_per_cm": 785, "in_plane_intensity_km_per_mol": {"PBEsol": 850}, "bond_Å": {"r²SCAN+rVV10": 1.758, "rev-vdW-DF2": 1.77, "PBEsol": 1.764}, "force_constant_eV_per_Å2": 16.5}, {"assignment": "wag of NH₂ on Hf and Si", "at": "N133", "share_percent": 78, "coupling_percent": 6, "modes": 1, "harmonic_per_cm": {"r²SCAN+rVV10": 741, "rev-vdW-DF2": 721, "PBEsol": 701}, "harmonic_with_D_per_cm": 565, "in_plane_intensity_km_per_mol": {"PBEsol": 150}}, {"assignment": "bend of NH on two Si", "at": "N103", "share_percent": 54, "mixed_with": "torsion of NH₂ on Si (19%)", "modes": 1, "harmonic_per_cm": {"r²SCAN+rVV10": 693, "rev-vdW-DF2": 679, "PBEsol": 689}, "harmonic_with_D_per_cm": 493, "normal_intensity_km_per_mol": {"r²SCAN+rVV10": 0.4, "rev-vdW-DF2": 0.4, "PBEsol": 0.0}, "in_plane_intensity_km_per_mol": {"PBEsol": 23}}], "strongest_left_out_for_their_coupling": ["rock of NH₂ on Hf and Si", "Hf–N stretch of NH₂ on Hf and Si", "bend of NH on two Si", "skeletal bend at Hf on three Cl, four N and Si", "symmetric Si–N stretch of NH on two Si", "Si–N stretch of NH₂ on Si"], "positions_Å": "Si70 -1.15 10.01 10.35; Si85 -5.07 13.62 11.77; Si86 1.55 9.82 11.66; Si90 -2.70 7.84 11.74; Si92 1.14 12.71 11.74; N97 -0.15 9.97 11.73; N103 -4.43 10.34 11.68; H127 -3.92 10.64 12.50; N132 -4.56 12.82 13.20; N133 1.76 9.08 13.22; H135 -4.25 13.37 13.98; H136 2.45 9.40 13.89; H138 -4.98 11.96 13.51; H139 1.64 8.07 13.27; N143 -2.19 8.69 13.21; H144 -2.98 9.17 13.64; H149 -1.93 7.98 13.90; N151 0.13 12.49 13.16; H154 0.65 12.69 14.02; H157 -0.70 13.08 13.15; Hf159 -0.34 10.11 13.82; Cl160 -2.24 11.27 14.81; Cl161 1.27 11.05 15.50; Cl162 -0.25 8.12 15.33"}, "after_the_step": {"moving_atoms": "HfSi₅N₆H₈Cl₂", "modes_given": "24 of 66", "bands": [{"assignment": "antisymmetric N–H stretch of weakly hydrogen-bonded NH₂ on Si", "at": "N132", "modes": 1, "harmonic_per_cm": {"r²SCAN+rVV10": 3639, "rev-vdW-DF2": 3532, "PBEsol": 3568}, "with_anharmonicity_per_cm": 3481, "harmonic_with_D_per_cm": 2681, "bond_Å": {"r²SCAN+rVV10": 1.007, "rev-vdW-DF2": 1.017, "PBEsol": 1.017}, "force_constant_eV_per_Å2": 42.8, "hydrogen_bond": "2.42 Å from H to Cl or N"}, {"assignment": "symmetric N–H stretch of weakly hydrogen-bonded NH₂ on Si", "at": "N132", "modes": 1, "harmonic_per_cm": {"r²SCAN+rVV10": 3551, "rev-vdW-DF2": 3447, "PBEsol": 3463}, "with_anharmonicity_per_cm": 3393, "harmonic_with_D_per_cm": 2569, "normal_intensity_km_per_mol": {"r²SCAN+rVV10": 1.8, "rev-vdW-DF2": 1.5, "PBEsol": 1.4}, "bond_Å": {"r²SCAN+rVV10": 1.008, "rev-vdW-DF2": 1.017, "PBEsol": 1.017}, "force_constant_eV_per_Å2": 42.7, "hydrogen_bond": "2.40 Å from H to Cl or N"}, {"assignment": "antisymmetric N–H stretch of weakly hydrogen-bonded NH₂ on Hf and Si", "at": "N133", "modes": 1, "harmonic_per_cm": {"r²SCAN+rVV10": 3544, "rev-vdW-DF2": 3434, "PBEsol": 3438}, "with_anharmonicity_per_cm": 3385, "harmonic_with_D_per_cm": 2605, "bond_Å": {"r²SCAN+rVV10": 1.013, "rev-vdW-DF2": 1.023, "PBEsol": 1.025}, "force_constant_eV_per_Å2": 41.1}, {"assignment": "antisymmetric N–H stretch of weakly hydrogen-bonded NH₂ on Hf and Si", "at": "N151", "modes": 1, "harmonic_per_cm": {"r²SCAN+rVV10": 3491, "rev-vdW-DF2": 3384, "PBEsol": 3390}, "with_anharmonicity_per_cm": 3332, "harmonic_with_D_per_cm": 2568, "bond_Å": {"r²SCAN+rVV10": 1.019, "rev-vdW-DF2": 1.029, "PBEsol": 1.034}, "force_constant_eV_per_Å2": 39.2, "hydrogen_bond": "2.28 Å from H to N"}, {"assignment": "N–H stretch of NH on Hf and Si", "at": "N143", "modes": 1, "harmonic_per_cm": {"r²SCAN+rVV10": 3446, "rev-vdW-DF2": 3343, "PBEsol": 3375}, "with_anharmonicity_per_cm": 3288, "harmonic_with_D_per_cm": 2516, "normal_intensity_km_per_mol": {"r²SCAN+rVV10": 0.2, "rev-vdW-DF2": 0.3, "PBEsol": 1.0}, "in_plane_intensity_km_per_mol": {"PBEsol": 0.8}, "bond_Å": {"r²SCAN+rVV10": 1.02, "rev-vdW-DF2": 1.03, "PBEsol": 1.03}, "force_constant_eV_per_Å2": 39.4}, {"assignment": "N–H stretch of weakly hydrogen-bonded NH on two Si", "at": "N103", "modes": 1, "harmonic_per_cm": {"r²SCAN+rVV10": 3437, "rev-vdW-DF2": 3327, "PBEsol": 3281}, "with_anharmonicity_per_cm": 3271, "harmonic_with_D_per_cm": 2511, "bond_Å": {"r²SCAN+rVV10": 1.019, "rev-vdW-DF2": 1.028, "PBEsol": 1.033}, "force_constant_eV_per_Å2": 39.2, "hydrogen_bond": "2.55 Å from H to N"}, {"assignment": "symmetric N–H stretch of weakly hydrogen-bonded NH₂ on Hf and Si", "at": "N133 N151", "modes": 2, "harmonic_per_cm": {"r²SCAN+rVV10": 3401, "rev-vdW-DF2": 3292, "PBEsol": 3216}, "range_per_cm": [3397, 3415], "with_anharmonicity_per_cm": 3236, "harmonic_with_D_per_cm": 2465, "bond_Å": {"r²SCAN+rVV10": 1.02, "rev-vdW-DF2": 1.03, "PBEsol": 1.034}, "force_constant_eV_per_Å2": 38.9, "hydrogen_bond": "2.25 Å from H to N"}, {"assignment": "scissor of NH₂ on Hf and Si", "at": "N133 N151", "modes": 2, "harmonic_per_cm": {"r²SCAN+rVV10": 1558, "rev-vdW-DF2": 1511, "PBEsol": 1483}, "range_per_cm": [1555, 1574], "harmonic_with_D_per_cm": 1154}, {"assignment": "scissor of NH₂ on Si", "at": "N132", "share_percent": 66, "mixed_with": "scissor of NH₂ on Hf and Si (31%)", "modes": 1, "harmonic_per_cm": {"r²SCAN+rVV10": 1552, "rev-vdW-DF2": 1504, "PBEsol": 1443}}, {"assignment": "bend of NH on two Si", "at": "N103", "modes": 1, "harmonic_per_cm": {"r²SCAN+rVV10": 1192, "rev-vdW-DF2": 1162, "PBEsol": 1151}}, {"assignment": "antisymmetric Si–N stretch of N on Hf and two Si", "at": "N97", "share_percent": 69, "modes": 1, "harmonic_per_cm": {"r²SCAN+rVV10": 1103, "rev-vdW-DF2": 1072, "PBEsol": 1090}, "harmonic_with_D_per_cm": 1103, "bond_Å": {"r²SCAN+rVV10": 1.685, "rev-vdW-DF2": 1.695, "PBEsol": 1.69}, "force_constant_eV_per_Å2": 21.6}, {"assignment": "bend of NH on Hf and Si", "at": "N143", "modes": 1, "harmonic_per_cm": {"r²SCAN+rVV10": 1059, "rev-vdW-DF2": 1034, "PBEsol": 1018}}, {"assignment": "twist of NH₂ on Hf and Si", "at": "N151", "share_percent": 74, "modes": 1, "harmonic_per_cm": {"r²SCAN+rVV10": 939, "rev-vdW-DF2": 918, "PBEsol": 952}, "harmonic_with_D_per_cm": 742}, {"assignment": "Si–N stretch of NH₂ on Si", "at": "N132", "share_percent": 76, "modes": 1, "harmonic_per_cm": {"r²SCAN+rVV10": 904, "rev-vdW-DF2": 879, "PBEsol": 887}, "harmonic_with_D_per_cm": 848, "bond_Å": {"r²SCAN+rVV10": 1.699, "rev-vdW-DF2": 1.711, "PBEsol": 1.704}, "force_constant_eV_per_Å2": 23.8}, {"assignment": "wag of NH₂ on Hf and Si", "at": "N151", "share_percent": 30, "mixed_with": "Si–N stretch of NH on Hf and Si (21%)", "modes": 2, "harmonic_per_cm": {"r²SCAN+rVV10": 873, "rev-vdW-DF2": 854, "PBEsol": 866}, "range_per_cm": [869, 888], "by_field_per_cm": {"normal": 881, "in_plane": 872}}, {"assignment": "twist of NH₂ on Hf and Si", "at": "N133", "share_percent": 51, "mixed_with": "rock of NH₂ on Hf and Si (30%)", "modes": 1, "harmonic_per_cm": {"r²SCAN+rVV10": 861, "rev-vdW-DF2": 844, "PBEsol": 850}, "harmonic_with_D_per_cm": 700, "normal_intensity_km_per_mol": {"r²SCAN+rVV10": 0.7, "rev-vdW-DF2": 2.4, "PBEsol": 27}}, {"assignment": "rock of NH₂ on Si", "at": "N132", "modes": 1, "harmonic_per_cm": {"r²SCAN+rVV10": 844, "rev-vdW-DF2": 822}, "harmonic_with_D_per_cm": 695, "normal_intensity_km_per_mol": {"r²SCAN+rVV10": 0.1, "rev-vdW-DF2": 0.1}}, {"assignment": "Si–N stretch of NH₂ on Hf and Si", "at": "N133", "share_percent": 43, "mixed_with": "Si–N stretch of NH on Hf and Si (18%); symmetric Si–N stretch of N on Hf and two Si (17%)", "modes": 2, "harmonic_per_cm": {"r²SCAN+rVV10": 817, "rev-vdW-DF2": 793, "PBEsol": 798}, "range_per_cm": [810, 823], "by_field_per_cm": {"normal": 822, "in_plane": 817}, "harmonic_with_D_per_cm": 801, "bond_Å": {"r²SCAN+rVV10": 1.751, "rev-vdW-DF2": 1.763, "PBEsol": 1.759}, "force_constant_eV_per_Å2": 17.9}, {"assignment": "wag of NH₂ on Hf and Si", "at": "N133", "share_percent": 79, "coupling_percent": 4, "modes": 1, "harmonic_per_cm": {"r²SCAN+rVV10": 768, "rev-vdW-DF2": 753, "PBEsol": 742}, "harmonic_with_D_per_cm": 594}, {"assignment": "Si–N stretch of NH₂ on Hf and Si", "at": "N151", "coupling_percent": 5, "modes": 1, "harmonic_per_cm": {"r²SCAN+rVV10": 755, "rev-vdW-DF2": 732, "PBEsol": 739}, "harmonic_with_D_per_cm": 752, "bond_Å": {"r²SCAN+rVV10": 1.781, "rev-vdW-DF2": 1.794, "PBEsol": 1.786}, "force_constant_eV_per_Å2": 14.6}], "strongest_left_out_for_their_coupling": ["wag of NH₂ on Si", "antisymmetric Si–N stretch of NH on two Si", "symmetric Si–N stretch of NH on two Si", "rock of NH₂ on Hf and Si", "twist of NH₂ on Hf and Si", "skeletal bend at Si on four N"], "positions_Å": "Si70 -1.17 10.03 10.29; Si85 -5.09 13.63 11.79; Si86 1.52 9.83 11.66; Si90 -2.62 7.85 11.80; Si92 1.16 12.70 11.75; N97 -0.15 10.06 11.63; N103 -4.42 10.35 11.70; H127 -3.74 10.43 12.45; N132 -4.80 12.88 13.28; N133 1.54 9.05 13.23; H135 -4.07 13.20 13.90; H136 2.23 9.25 13.94; H138 -4.92 11.88 13.38; H139 1.41 8.04 13.18; N143 -2.03 8.69 13.20; H144 -2.68 8.56 13.97; N151 0.21 12.47 13.24; H154 0.82 12.62 14.05; H157 -0.57 13.12 13.34; Hf159 -0.63 10.12 13.63; Cl160 -2.38 11.50 14.60; Cl161 0.29 9.78 15.86"}, "difference_spectrum": {"about": "r²SCAN+rVV10's harmonic spectrum of the moving groups alone, after the step less before, for a field along the normal, with Gaussian lines 20 cm⁻¹ wide at half height. These are its largest peaks above 1010 cm⁻¹ that come from the bands given, each as the km/mol of one line of the same height. A band that only shifts makes a loss beside a gain, though one of the two can be too low or too weak to be listed. Gases aren't included. Nor are any groups that were held, whose intensities can change by as much or more, as an adsorbate screens or turns them.", "peaks": [{"per_cm": 3560, "mostly": "antisymmetric N–H stretch of weakly hydrogen-bonded NH₂ on Hf and Si"}, {"per_cm": 3493, "mostly": "N–H stretch of weakly hydrogen-bonded NH on two Si"}, {"per_cm": 3468, "mostly": "antisymmetric N–H stretch of hydrogen-bonded NH₂ on Hf and Si"}, {"per_cm": 3437, "mostly": "N–H stretch of weakly hydrogen-bonded NH on two Si"}, {"per_cm": 3378, "mostly": "symmetric N–H stretch of hydrogen-bonded NH₂ on Hf and Si"}, {"per_cm": 3320, "mostly": "N–H stretch of hydrogen-bonded NH₂ on Hf and Si"}, {"per_cm": 1566, "mostly": "scissor of NH₂ on Hf and Si"}, {"per_cm": 1193, "mostly": "bend of NH on two Si"}, {"per_cm": 1171, "mostly": "bend of NH on two Si"}, {"per_cm": 1103, "mostly": "antisymmetric Si–N stretch of N on Hf and two Si"}, {"per_cm": 1064, "mostly": "bend of NH on Hf and Si"}, {"per_cm": 1044, "mostly": "antisymmetric Si–N stretch of N on Hf and two Si"}], "held_groups": "By PBEsol's forces in fields of ±0.1 V/Å, and with each bond as a local mode, the held bonds' stretches' summed normal intensity goes from 127 to 133 km/mol for 17 N–H."}, "notes": ["In PBEsol's structure after the step, bonds point up to 35° away from their directions in r²SCAN+rVV10's (most of all N132–H135), so the two methods' values are for different conformers."], "run_times": ["r²SCAN+rVV10 relaxation in VASP, after a rough warm-up in PBEsol, 2 runs (160 to 162 atoms): 1,650 to 1,913 s each on 32 vCPUs (AMD EPYC, Intel Xeon).", "r²SCAN+rVV10 force constants and dipole derivatives by finite differences in VASP, after a rough warm-up in PBEsol, 19 runs (160 to 162 atoms): 1,195 to 6,270 s each on 32 vCPUs (AMD EPYC, Intel Xeon).", "rev-vdW-DF2 relaxation in VASP, after a rough warm-up in PBEsol, 2 runs (160 to 162 atoms): 2,981 to 3,009 s each on 16 vCPUs (AMD EPYC).", "rev-vdW-DF2 force constants and dipole derivatives by finite differences in VASP, after a rough warm-up in PBEsol, 17 runs (160 to 162 atoms): 973 to 9,294 s each on 16 vCPUs (AMD EPYC, Intel Xeon).", "PBEsol relaxation in VASP, after a rough warm-up in PBEsol, 2 runs (160 to 162 atoms): 1,063 to 3,281 s each on 16 vCPUs (AMD EPYC).", "PBEsol force constants and dipole derivatives by finite differences in VASP, after a rough warm-up in PBEsol, 17 runs (160 to 162 atoms): 585 to 6,658 s each on 16 vCPUs (AMD EPYC, Intel Xeon).", "PBEsol Born charges by perturbation theory in VASP, after a rough warm-up in PBEsol, 2 runs (160 to 162 atoms): 2,171 to 16,155 s each on 16 vCPUs (AMD EPYC).", "PBEsol forces in two fields along the normal in VASP, after a rough warm-up in PBEsol, 2 runs (160 to 162 atoms): 464 to 596 s each on 16 vCPUs (AMD EPYC)."]}